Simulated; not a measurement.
{"formula": "Li4PbMnO6", "space_group": "C2", "property": "band gap and magnetic moments under pressure", "method": {"name": "r²SCAN+U (U = 1.7 eV on Mn), from cells of slightly less and more volume with the shape and atoms relaxed, at 0 K", "program": "dft", "known_error": "In our tests of r²SCAN on nine mostly stiff crystals without moments, the gap's dE/d ln V was on average 1.0 eV from the measured one and its dE/dP 7 meV per GPa, though a soft crystal's error per GPa can be many times that, and those tests say nothing of a magnet's slopes."}, "notes": ["The slopes leave out spin–orbit coupling, which can change them.", "The remaining notes are on the crystal's structure and ground state.", "In our tests on oxides, the gap in r²SCAN with a U missed measured ones by 0.5 eV on average, and was about as often too wide as too narrow.", "r²SCAN+U can choose the wrong magnetic order, or give one to a crystal that really has none."], "caution": "Some of these results are doubtful; see the notes after them.", "structure": {"cell": {"a": 5.204, "b": 9.197, "c": 5.115, "beta": 108.22}, "sites": [["Li", "2a", 0, 0, 0], ["Li", "2a", 0, 0.2888, 0], ["Li", "2a", 0, 0.671, 0], ["Li", "2b", 0, 0.8184, 0.5], ["Pb", "2b", 0, 0.4842, 0.5], ["Mn", "2b", 0, 0.1534, 0.5], ["O", "4c", 0.221, 0.0078, 0.733], ["O", "4c", 0.23, 0.1525, 0.2713], ["O", "4c", 0.2204, 0.3026, 0.7341]], "relaxed_in": "r²SCAN+U (U = 1.7 eV on Mn)", "starting_structure": "a calculated one from the Open Quantum Materials Database"}, "values": {"gap_slope_with_pressure_meV_per_GPa": 10.9, "gap_slope_with_log_volume_eV": -0.99, "least_direct_gap_slope_with_log_volume_eV": -1.05, "log_moment_slope_with_log_volume": 0.19, "hydrostatic_bulk_modulus_GPa": 90.7}, "ground_state": {"method": "r²SCAN+U", "program": "dft", "energy_above_hull_meV_per_atom": 31, "band_gap_eV": 2.86, "band_gap_with_spin_orbit_eV": 2.84, "magnetic_order": "antiferromagnetic"}, "notes_on_the_results": {"notes": ["With 2% less and more volume (steps of 0.02 in ln V), and the shape and atoms relaxed, in the same magnetic order, the pressure changes by +1.90 and −1.73 GPa, which is a bulk modulus of 90.7 GPa. Each 1% of volume changes a by 0.18%, b by 0.40% and c by 0.31%, and the angles too.", "The r²SCAN+U gap changes by +20 meV when squeezed and by −20 meV when stretched, so dE/d ln V is −0.99 eV and dE/dP is 10.9 meV per GPa.", "The least direct gap changes by +21 meV when squeezed and by −22 meV when stretched, so its dE/d ln V is −1.05 eV and its dE/dP is 11.6 meV per GPa.", "The integral of the spin density's size, which is 0.29 μB per atom, changes by −0.38% when squeezed and by +0.38% when stretched, so d ln m/d ln V is 0.19.", "A slope of under 1 eV in the volume is within the method's error, so even its sign is unsure."]}, "run_times": {"this_property": ["r²SCAN+U relaxation in a fixed cell, 9 runs (24 atoms, 192 k-points, spin-polarised): from 76 s (4 steps) to 2.6 min (6 steps) on 16 vCPUs, summing to 17 min.", "r²SCAN+U single point with band energies, 3 runs (24 atoms, 192 k-points, bands at 96 k-points, spin-polarised): 51 to 64 s each on 16 vCPUs (Intel Xeon), summing to 3.0 min.", "Together these used 5.2 vCPU-hours."]}}